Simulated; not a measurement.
{"formula": "Tl3LaTb2Te6", "space_group": "C2/m", "property": "effective masses", "method": {"name": "r²SCAN+rVV10 without spin–orbit coupling or phonons, as the bare bands' conductivity masses, averaged over each edge's carriers at 300 K", "program": "Our DFT code and BoltzTraP2 26.3.1", "known_error": "We have no test with 4f electrons in the core, and in our tests against HSE06 with spin–orbit coupling, r²SCAN's mean masses were 8% off for the electrons of 12 semiconductors and 13% off for the holes of nine, which were mostly too light."}, "notes": ["A carrier's mass is the harmonic mean over directions.", "The distance to the next band is the least at one k-point, among the states within 0.1 eV of the edge.", "Spin–orbit coupling on its heavy atoms can change the masses markedly.", "Real 4f levels, which are left out, can lie within the gap, and then take the place of a band edge.", "Coordinates of k are in the reciprocal axes of the conventional cell.", "The remaining notes are on the crystal's structure and ground state.", "Tb is calculated as trivalent, with its 4f electrons held in the core, so their moment and levels are left out. Its PAW file is pslibrary's, regenerated with an added f projector that was set by agreement with VASP.", "Without spin–orbit coupling, a narrow gap in r²SCAN+rVV10 of a compound of Sb, Te, Hg or Tl can be too wide as well as too narrow.", "With spin–orbit coupling a gap in r²SCAN+rVV10 is usually too narrow, so it needn't be nearer the real one than the gap without.", "The ground state's values with spin–orbit coupling are our DFT code's without it, plus the changes that VASP finds in r²SCAN, since our DFT code can't add it with our PAW files that hold 4f electrons in the core."], "caution": "The crystal's structure or ground state is in some doubt; see the notes after the results.", "values": {"electron_mass_mₑ": 0.68, "electron_masses_by_direction_mₑ": {"along a": 0.42, "along b": 0.58, "normal to the ab plane": 2.9}, "electron_density_of_states_mass_mₑ": 2.3, "effective_density_of_conduction_states_at_300_K_per_cm3": 8.6e+19, "conduction_bottom_at": "zone-boundary point k = (0.5, 0.5, −0.5)", "distance_to_the_next_conduction_band_eV": 0.03, "hole_mass_mₑ": 0.25, "hole_masses_by_direction_mₑ": {"normal to the ab plane": 0.19, "along b": 0.29, "along a": 0.29}, "hole_density_of_states_mass_mₑ": 0.24, "effective_density_of_valence_states_at_300_K_per_cm3": 3e+18, "valence_top_at": "zone-boundary point k = (0, 0, 0.5)", "distance_to_the_next_valence_band_eV": 0.88}, "structure": {"cell": {"a": 7.778, "b": 13.464, "c": 8.475, "beta": 107.8}, "sites": [["Tl", "2a", 0, 0, 0], ["Tl", "4g", 0, 0.3369, 0], ["La", "2d", 0, 0.5, 0.5], ["Tb", "4h", 0, 0.1672, 0.5], ["Te", "4i", 0.2278, 0, 0.717], ["Te", "8j", 0.2458, 0.3278, 0.7205]], "relaxed_in": "r²SCAN+rVV10", "starting_structure": "a calculated one from the Alexandria database"}, "ground_state": {"method": "r²SCAN+rVV10", "program": "our DFT code", "energy_above_hull_meV_per_atom": 3, "magnetic_order_without_4f_moments": "none"}, "notes_on_the_results": {"notes": ["The remaining notes are on the crystal's structure and ground state.", "The ground state's band edges weren't searched for again with spin–orbit coupling, so its gap with that may be too wide."]}, "run_times": {"this_property": ["Our DFT code, r²SCAN+rVV10 single point with band energies, 6 runs (12 atoms, 63 k-points): from 16 s (bands at 46 k-points) to 71 s (bands at 320 k-points) on 16 vCPUs (Intel Xeon), summing to 4.4 min.", "BoltzTraP2, band interpolation and Boltzmann transport (12 atoms, 4 bands, 728 irreducible k-points): 29 s on 4 vCPUs (AMD EPYC).", "Together these used 72 vCPU-minutes."]}}